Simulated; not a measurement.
{"formula": "Fe3(AsO4)2(O2)4", "space_group": "P-1", "property": "electric field gradients and quadrupole couplings", "method": {"name": "r²SCAN+U (U = 2.5 eV on Fe)", "program": "dft", "known_error": "In our tests on 74 crystals, none a known magnet or with a U, 83 quadrupole couplings lay typically 10% from the measured ones, but small ones can be far off, and in four salts with nearly degenerate d orbitals Fe's Mössbauer splittings were mostly 1.6 to 3 times too large."}, "notes": ["The gradients are for atoms at rest. Vzz is the tensor's principal value of largest size. A coupling is the size of eQVzz/h, for the isotope's tabulated quadrupole moment Q (Stone, IAEA, INDC(NDS)-0833, 2021). A site's number counts its element's sites in the structure's order.", "The gradients are those of the magnetic state, whose order, uneven filling of the orbitals or slight distortion can give a site a gradient or an asymmetry that the structure's symmetry forbids. Where it makes a site's atoms differ, the largest is given. An NQR line leaves out the hyperfine field of that order, which would split it.", "The remaining notes are on the crystal's structure and ground state.", "A non-collinear magnetic order, of which none was calculated, may be lower.", "In our tests on oxides, the gap in r²SCAN with a U missed measured ones by 0.5 eV on average, and was about as often too wide as too narrow.", "r²SCAN+U can choose the wrong magnetic order, or give one to a crystal that really has none."], "caution": "Some of these results are doubtful; see the notes after them.", "structure": {"cell": {"a": 4.716, "b": 7.213, "c": 7.915, "alpha": 99.16, "beta": 93.34, "gamma": 102.89}, "sites": [["Fe", "1a", 0, 0, 0], ["Fe", "2i", 0.0314, 0.6545, 0.3898], ["As", "2i", 0.4514, 0.3097, 0.3147], ["O", "2i", 0.0222, 0.0841, 0.661], ["O", "2i", 0.082, 0.7128, 0.0294], ["O", "2i", 0.1484, 0.3831, 0.3873], ["O", "2i", 0.1898, 0.0887, 0.7962], ["O", "2i", 0.2298, 0.6982, 0.1595], ["O", "2i", 0.3257, 0.4964, 0.7403], ["O", "2i", 0.3478, 0.138, 0.1397], ["O", "2i", 0.3997, 0.7754, 0.5243]], "relaxed_in": "r²SCAN+U (U = 2.5 eV on Fe)", "starting_structure": "a calculated one from the Alexandria database"}, "values": {"sites": {"Fe1": {"Vzz_1e21_V_per_m2": 7.36, "asymmetry": 0.92}, "Fe2": {"Vzz_1e21_V_per_m2": -8.66, "asymmetry": 0.51}, "As": {"Vzz_1e21_V_per_m2": 5.54, "asymmetry": 0.45, "Vzz_axis": "towards a neighbouring O", "isotope": "75As", "quadrupole_coupling_size_MHz": 41.7, "highest_NQR_line_MHz": 21.5}, "O1": {"Vzz_1e21_V_per_m2": 19.8, "asymmetry": 0.73, "isotope": "17O", "quadrupole_coupling_size_MHz": 12.3, "highest_NQR_line_MHz": 3.4}, "O2": {"Vzz_1e21_V_per_m2": 17.0, "asymmetry": 0.17, "isotope": "17O", "quadrupole_coupling_size_MHz": 10.5, "highest_NQR_line_MHz": 3.13}, "O3": {"Vzz_1e21_V_per_m2": 12.4, "asymmetry": 0.6, "isotope": "17O", "quadrupole_coupling_size_MHz": 7.69, "highest_NQR_line_MHz": 2.17}, "O4": {"Vzz_1e21_V_per_m2": -22.6, "asymmetry": 0.82, "isotope": "17O", "quadrupole_coupling_size_MHz": 14.0, "highest_NQR_line_MHz": 3.82}, "O5": {"Vzz_1e21_V_per_m2": 17.6, "asymmetry": 0.59, "isotope": "17O", "quadrupole_coupling_size_MHz": 10.9, "highest_NQR_line_MHz": 3.09}, "O6": {"Vzz_1e21_V_per_m2": 13.3, "asymmetry": 0.29, "isotope": "17O", "quadrupole_coupling_size_MHz": 8.23, "highest_NQR_line_MHz": 2.43}, "O7": {"Vzz_1e21_V_per_m2": 13.9, "asymmetry": 0.3, "isotope": "17O", "quadrupole_coupling_size_MHz": 8.63, "highest_NQR_line_MHz": 2.54}, "O8": {"Vzz_1e21_V_per_m2": 13.5, "asymmetry": 0.27, "isotope": "17O", "quadrupole_coupling_size_MHz": 8.38, "highest_NQR_line_MHz": 2.48}}}, "ground_state": {"method": "r²SCAN+U", "program": "dft", "energy_above_hull_meV_per_atom": 151, "magnetic_order": "antiferromagnetic", "kind_of_order_is_decided_in_this_method": null}, "notes_on_the_results": {"notes": ["By Löwdin's projections, As's p orbital along the axis of Vzz holds 0.66 electrons, and the two across it 0.66 each on average. These counts move charge from anions to cations, so they compare only between sites with like neighbours, and to about 0.03 electron. In our tests an imbalance of under 0.2 electron followed the gradient poorly.", "Where the asymmetry is near 1, Vzz's sign and axis say little.", "The remaining notes are on the crystal's structure and ground state.", "The crystal's relaxation began in space group C2/m with 21 atoms in the primitive cell, and didn't keep that symmetry.", "Another structure of this formula, one from the Materials Project in space group P1, lies 9 meV per atom below the crystal.", "The crystal holds O₂ or O₃ units that are hardly reduced. They gain from oxygen's fitted energy without having reacted, so it looks more stable than it is.", "Against the structure on which the magnetic orders were first compared, the lowest one's relaxation strains the crystal by up to 3.2% and shifts atoms by up to 0.12 Å."]}, "run_times": {"this_property": ["r²SCAN+U single point with electric field gradients (42 atoms, 84 k-points, spin-polarised): 1.8 min on 16 vCPUs (Intel Xeon).", "r²SCAN+U single point (42 atoms, 84 k-points, spin-polarised): 5.7 min on 16 vCPUs (Intel Xeon).", "Together these used 2.0 vCPU-hours."]}}